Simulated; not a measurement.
{"formula": "C8H10N8O2", "space_group": "P2_1/c", "property": "relaxed structure and formation energy", "method": {"name": "r²SCAN+rVV10", "program": "dft", "known_error": "On molecular and organic crystals with hydrogen in our tests, none with a Hubbard U, it put 14 formation energies 0.1 eV per atom below their measured enthalpies, and made volumes 5% too small, on average. Its competing phases and elements may have used any of our builds. Put on one zero, their energies agreed within 0.13 meV per atom in nine of ten, but about one magnetic run in fifty ended in another state."}, "notes": ["The hull is built from a list of measured and predicted phases of these elements, in the same method. Most of those were relaxed by a learned potential and then loosely by DFT, which in a few left the potential's cell as it was.", "The formation energy leaves out zero-point energy, which matters with so much hydrogen, and in our tests those of compounds rich in N–H bonds lay 0.06 to 0.19 eV per atom below their measured enthalpies.", "The cohesive energy is relative to free atoms, and not to free molecules.", "An organic compound can lie far above the hull and still keep, since its bonds change only over high barriers.", "The groups are judged by their atoms' distances, and leave out bonds to metals.", "A label such as C1 counts that element's sites, in the structure's order.", "The formation energy is relative to graphite, H₂ molecules, O₂ molecules and N₂ molecules.", "Our list of phases has no other structure of this formula, so none was compared.", "In a crystal of molecules, the gap in r²SCAN+rVV10 was typically 35 to 45% narrower than by G₀W₀ in our tests."], "values": {"formation_energy_eV_per_atom": -0.133, "energy_above_hull_meV_per_atom": 240, "cohesive_energy_eV_per_atom": 4.74, "band_gap_eV": 3.18, "gap_is_direct": true, "least_direct_gap_eV": 3.18, "density_g_per_cm3": 1.64, "volume_Å3_per_atom": 9.05, "magnetic_order": "none", "covalent_groups_of_non_metals_per_formula_unit": {"C8H6N8": 1, "H2O": 2}, "dimensions_of_bonding": 0, "is_polar": false, "nearest_neighbours_Å": {"H–O": 0.98, "H–N": 1.06, "C–H": 1.08, "N–N": 1.29, "C–N": 1.33, "C–C": 1.38}, "neighbours": {"C1 and C3": "1 H at 1.08 Å and 2 C at 1.38 to 1.40 Å (C–C–C 120°)", "C2": "3 C (2 at 1.40 and 1 at 1.45 Å)", "C4": "2 N at 1.33 and 1.34 Å and 1 C at 1.45 Å", "H1 and H4": "1 C at 1.08 Å", "H2 and H3": "1 O at 0.98 Å, facing 1 N at 1.85 to 1.88 Å (O–H···N 170 to 175°)", "H5": "1 N at 1.06 Å, facing 1 O at 1.61 Å (N–H···O 167°)", "O": "2 H at 0.98 Å (106° apart)", "N1": "1 C at 1.33 Å and 1 N at 1.34 Å (C–N–N 106°)", "N2 and N4": "2 N at 1.29 to 1.34 Å (107 to 111° apart)", "N3": "1 H at 1.06 Å, 1 N at 1.33 Å and 1 C at 1.34 Å (N–N–C 109°)"}, "lowest_mixture_of_other_formulas": [{"formula": "NH4CH2O2N", "space_group": "Ibam", "share_of_atoms": 0.393, "formation_energy_eV_per_atom": -0.731, "structure_is_from": "the Materials Project"}, {"formula": "C3H6N6", "space_group": "P2_1/c", "share_of_atoms": 0.357, "formation_energy_eV_per_atom": -0.23}, {"formula": "C", "share_of_atoms": 0.179}, {"formula": "N2", "space_group": "P4_2/mnm", "share_of_atoms": 0.071, "formation_energy_eV_per_atom": -0.047, "structure_is_from": "the Materials Project"}], "energy_above_that_mixture_meV_per_atom": 240}, "measured": ["Measured at 173 K: a = 3.698 Å, b = 12.433 Å, c = 11.672 Å and β = 92.97° (Inorganic Chemistry, 2004; COD 4311664). The relaxed volume is 5.4% smaller. In the measured cell, the relaxed fractional coordinates put every atom but H within 0.10 Å of its measured place, and every H within 0.17 Å. A measured place of H is often rough, above all where it was found with X-rays, which hardly see H and put it too near the atom that it is bonded to.", "Measured: volume 9.57 Å³/atom (173 K, diffraction)."], "structure": {"cell": {"a": 3.598, "b": 12.285, "c": 11.476, "beta": 91.44}, "sites": [["C", "4e", 0.0597, 0.0947, 0.0639], ["C", "4e", 0.1029, 0.5999, 0.5478], ["C", "4e", 0.1615, 0.5043, 0.6117], ["C", "4e", 0.2122, 0.7049, 0.5952], ["H", "4e", 0.1057, 0.1682, 0.114], ["H", "4e", 0.0972, 0.1387, 0.5825], ["H", "4e", 0.247, 0.0273, 0.6317], ["H", "4e", 0.2836, 0.5064, 0.6988], ["H", "4e", 0.4782, 0.1692, 0.7413], ["O", "4e", 0.2069, 0.1037, 0.6522], ["N", "4e", 0.1447, 0.6984, 0.0467], ["N", "4e", 0.2949, 0.6243, 0.1196], ["N", "4e", 0.3997, 0.7225, 0.6962], ["N", "4e", 0.4499, 0.6706, 0.2096]], "relaxed_in": "r²SCAN+rVV10", "before_relaxation": {"source": "a measured one from the Crystallography Open Database", "space_group": "P2_1/c", "cell": {"a": 3.698, "b": 12.433, "c": 11.672, "beta": 92.97}, "sites": [["C", "4e", 0.0645, 0.0939, 0.0621], ["C", "4e", 0.1004, 0.5985, 0.5481], ["C", "4e", 0.1636, 0.504, 0.6102], ["C", "4e", 0.2045, 0.7032, 0.5963], ["H", "4e", 0.1088, 0.1584, 0.1043], ["H", "4e", 0.133, 0.1345, 0.587], ["H", "4e", 0.247, 0.037, 0.6288], ["H", "4e", 0.2747, 0.5069, 0.6853], ["H", "4e", 0.495, 0.176, 0.7413], ["O", "4e", 0.2267, 0.1024, 0.6489], ["N", "4e", 0.129, 0.7019, 0.0497], ["N", "4e", 0.2771, 0.628, 0.1234], ["N", "4e", 0.3925, 0.7196, 0.6958], ["N", "4e", 0.4361, 0.6743, 0.2114]]}}, "notes_on_the_results": {"notes": ["DFT reaches this structure both by itself and after a learned potential has taken the relaxation's first steps. No distortion of lower symmetry was looked for, except any that an order of spins or orbitals brings, so the crystal may be unstable against one.", "Its volume ends 5% smaller than in the measured structure from which it began. The calculation leaves out thermal and zero-point expansion.", "The strongest bonds, judged by their lengths, form separate C₈H₆N₈ and H₂O groups, and the shortest contact between those is H–O at 1.61 Å. Between atoms other than H it is O–N at 2.65 Å.", "The relaxed crystal is itself among the listed phases, and the Materials Project or the COD lists a sample in its space group.", "No moments survive from a start with parallel spins.", "The band gap is direct, at Γ."]}, "run_times": {"relaxation_and_ground_state": ["The learned potential PET-MAD, first guess at the structure, which DFT may not use (56 atoms): 32 s on 4 vCPUs (AMD EPYC).", "r²SCAN+rVV10 single point, 2 runs (56 atoms, 16 k-points, spin-polarised): 7 to 14 s each on 16 vCPUs.", "r²SCAN+rVV10 relaxation, 5 runs (56 atoms): from 9 s (24 k-points, 2 steps) to 24 s (16 k-points, 14 steps) on 16 vCPUs (AMD EPYC), summing to 83 s.", "r²SCAN+rVV10 single point with band energies, 2 runs (56 atoms, 24 k-points): 10 s (bands at 15 k-points) and 16 s (bands at 74 k-points) on 16 vCPUs (AMD EPYC).", "Together these used 37 vCPU-minutes."]}}